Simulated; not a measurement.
{"material": "amorphous Y₂O₃", "defect": "C in place of O", "method": "These results are calculated by density functional theory, in the hybrid HSE06 unless a key names another functional. The film is modelled by 6 periodic cells, with no surface, which were chosen from 12 for a low energy and a wide gap. First the learned potential PET-MAD-S 1.6 quenched them from the melt at about 600 K/ps, with springs to keep hot anions from pairing. r²SCAN then aged each by keeping whichever of over 100 local disturbances lowered it, and r²SCAN+rVV10 relaxed it to zero stress. Plain r²SCAN then relaxed its atoms once more. Each site is a random O atom of a cell. The film only relaxes about the defect, and isn't melted or annealed with it, so an impurity that was there during growth may be bonded otherwise. Our plane-wave PAW DFT code relaxed each charge at fixed volume and spin, first in r²SCAN (500 eV) from distorted starts and from the neighbouring charges' structures, and then in HSE06 (450 eV) from the best of those, at the k-point (¼, ¼, ¼), with Γ too for the band edges. Spin–orbit coupling and zero-point motion are left out. Charged cells have Kumagai and Oba's correction, and vertical levels that of Gake et al., both in our own code, with the film's dielectric constants from perturbation theory in r²SCAN, at Γ in one to three of its cells.", "known_error": "In our tests, mostly on vacancies, H and main-group guests in oxides and nitrides, a site's thermodynamic level in HSE06 moved by 0.05 eV in VASP at the same structures (root mean square), by 0.2 in a cell four times as large, and by 0.2 with 60% more starts, which moved a mean of six sites by 0.1. Most hardly moved, and a few by 1 eV or more. Those starts moved HSE06's vertical levels by 0.4 eV, and formation energies in both HSE06 and r²SCAN by 0.2, apart from two sites in Si₃N₄. Where we compared them, HSE06's gaps of such cells lay from about 1.5 eV under measured ones (SiO₂ and AlN) to about 1 over (Nb₂O₅), so whether a level near an edge is in a real film's gap isn't settled.", "check_against_measurements": "In HSE06, eleven vertical levels in amorphous oxides were 0.9 eV from measured absorption, photoemission and detrapping energies (root mean square), which misses our bar of 0.6, though an absorption also has the attraction that these leave out. The error in a change was 1.2 eV, against 2.1 for predicting none. HSE06's thermodynamic levels in two silicate glasses failed against redox potentials in melts: under 80% of pairs were in order, and changes were worse than predicting none. A melt compensates each charge and these cells don't, and the errors follow the defect's charge, by about 1 eV for each unit.", "definitions": "A level is the Fermi level at which two relaxed charges are equal in energy, whatever barrier lies between them. A vertical level keeps the atoms of its first charge, and has no attraction between electron and hole. Each method's edges are its own highest filled and lowest empty levels of the same cell with nothing added. They can be tail states, and they and the film's own traps can lie on the miscoordinated atoms that a fast quench leaves. U is the level at which a charge gains an electron less that at which it loses one. It is given only at sites where every carrier is on or beside the defect, so its mean needn't be the difference of the mean levels. A carrier counts as spread if under about half of it lies in a sphere of 15 atoms' volume. So small a cell can't hold a shallow, hydrogen-like state. A state with no unpaired electron is spin-restricted. Each method has its own state of each charge, which is the lowest that it found, except that one with a spread carrier has to be 0.7 eV lower to count, and one with a carrier trapped elsewhere 0.5 eV. Charges that weren't tried can be lower, as the film itself can trap further carriers. A bond is any contact within 0.45 Å of the covalent radii's sum that no third atom bridges at over 80°. Formation energies have the Fermi level at the method's own valence edge, and exchange atoms with graphite and O₂ molecules. They leave out what the glass itself gained, where undoing the defect shows a gain. An atom's spin or share is that in its Voronoi cell.", "charges_tried": ["+2", "+1", "0", "−1", "−2"], "site": "5 of 6", "place_angstrom": [3.75, 8.88, 4.64], "bonds_of_the_O_that_was_there_in_r2scan": "Y at 2.15, Y at 2.17, Y at 2.18, Y at 2.35 Å", "the_host_cells_atoms_by_number_of_bonds_in_r2scan": {"O": {"3": 5, "4": 52, "5": 5, "6": 1}, "Y": {"5": 7, "6": 26, "7": 9}}, "structure_before_relaxing_made_from_the_r2scan_host": {"lattice_angstrom": [[11.606, -0.071, -0.115], [-0.07, 11.748, 0.019], [-0.113, 0.019, 11.492]], "positions_angstrom": {"O1": [10.02, 11.46, 0.29], "O2": [5.83, 6.68, 4.53], "O3": [5.12, 6.99, 0.14], "O4": [5.86, 2.16, 5.34], "O5": [7.75, 8.79, 0.05], "O6": [5.95, 8.96, 6.65], "O7": [10.16, 11.5, 8.87], "O8": [7.33, 9.49, 8.81], "O9": [3.07, 3.75, 8.38], "O10": [5.1, 6.6, 9.06], "O11": [9.35, 2.87, 2.49], "O12": [8.07, 8.99, 4.51], "O13": [7.64, 5.45, 11.16], "O14": [9.3, 3.18, 8.11], "O15": [1.24, 4.76, 2.59], "O16": [7.51, 0.63, 9.1], "O17": [7.93, 6.79, 2.24], "O18": [1.16, 11.25, 11.47], "O19": [6.03, 9.17, 2.44], "O20": [0.23, 3.73, 6.17], "O21": [3.71, 4.1, 11.32], "O22": [0.75, 6.33, 7.71], "O23": [4.55, 1.02, 8.85], "O24": [3.56, 6.6, 2.32], "O25": [1.36, 7.39, 4.32], "O26": [1.28, 2.33, 0.4], "O27": [5.48, 4.69, 6.63], "O28": [10.47, 6.17, 4.54], "O29": [8.05, 6.95, 6.63], "O30": [3.5, 7.1, 6.79], "O31": [1.9, 6.81, 10.3], "O32": [2.93, 2.12, 5.91], "O33": [4.46, 9.83, 8.83], "O34": [0.55, 2.98, 9.22], "O35": [1.55, 0.53, 8.9], "O36": [5.76, 4.65, 2.21], "O37": [11.71, 2.28, 3.41], "O38": [7.71, 11.38, 6.36], "O39": [3.32, 11.13, 2.91], "O40": [9.93, 2.49, 11.21], "O41": [8.01, 4.54, 4.17], "O42": [1.34, 8.44, 1.75], "O43": [7.36, 2.76, 0.34], "O44": [10.38, 8.77, 10.64], "O45": [3.64, 4.59, 4.29], "O46": [10.52, 8.72, 7.36], "O47": [6.99, 11.58, 0.38], "O48": [9.33, 1.84, 5.33], "O49": [1.23, 9.65, 5.9], "O50": [4.47, 11.13, 6.07], "O51": [4.02, 9.57, 11.51], "O52": [10.23, 5.37, 1.35], "O53": [5.89, 11.7, 3.49], "O54": [3.1, 2.28, 2.96], "O55": [11.45, 0.51, 6.31], "O56": [10.14, 8.36, 1.98], "O57": [1.7, 9.36, 8.74], "O58": [6.21, 3.4, 9.33], "O59": [-1.37, 5.92, 9.82], "O60": [0.49, 11.15, 2.89], "O61": [3.98, 0.79, 0.1], "O62": [8.89, 11.62, 3.09], "Y63": [11.05, 4.48, 8.16], "Y64": [1.29, 2.04, 7.31], "Y65": [5.9, 6.76, 6.98], "Y66": [10.87, 0.44, 4.15], "Y67": [3.0, 7.7, 0.5], "Y68": [3.5, 4.34, 1.99], "Y69": [5.75, 9.66, 4.62], "Y70": [9.14, 1.1, 7.5], "Y71": [5.92, 11.11, 7.82], "Y72": [2.93, 10.94, 10.0], "Y73": [8.73, 1.19, 1.16], "Y74": [2.66, 2.59, 10.25], "Y75": [5.09, 10.95, 1.5], "Y76": [8.31, 9.07, 6.86], "Y77": [11.31, 3.44, 1.38], "Y78": [1.81, 3.44, 4.46], "Y79": [5.71, 8.55, 10.22], "Y80": [5.97, 1.46, 10.52], "Y81": [1.9, 9.57, 3.72], "Y82": [8.55, 10.51, 10.28], "Y83": [10.03, 3.69, 4.56], "Y84": [9.22, 7.06, 0.11], "Y85": [4.16, 0.9, 4.5], "Y86": [3.44, 6.72, 4.57], "Y87": [11.41, 0.99, 10.36], "Y88": [11.44, 9.84, 0.88], "Y89": [5.53, 5.09, 10.64], "Y90": [0.03, 6.72, 2.7], "Y91": [8.31, 6.74, 4.47], "Y92": [8.25, 9.46, 2.32], "Y93": [2.88, 5.96, 8.52], "Y94": [5.84, 4.29, 4.56], "Y95": [0.21, 10.6, 7.73], "Y96": [4.86, 2.85, 7.46], "Y97": [8.44, 3.7, 10.05], "Y98": [0.1, 7.53, 6.05], "Y99": [5.78, 7.0, 2.2], "Y100": [7.98, 4.49, 1.81], "Y101": [2.11, 0.73, 1.7], "Y102": [7.55, 0.89, 4.58], "Y103": [3.33, 9.3, 6.91], "Y104": [0.04, 7.68, 9.42], "C105": [3.75, 8.88, 4.64]}}, "gap_in_hse06_ev": 5.01, "gap_in_r2scan_ev": 3.98, "levels": [{"charges": "+2/+1", "above_valence_edge_in_hse06_ev": 2.71, "below_conduction_edge_in_hse06_ev": 2.3, "above_valence_edge_in_r2scan_ev": 1.92}, {"charges": "+1/0", "above_valence_edge_in_hse06_ev": 3.14, "below_conduction_edge_in_hse06_ev": 1.87, "above_valence_edge_in_r2scan_ev": 2.4}, {"charges": "0/−1", "above_valence_edge_in_hse06_ev": 3.76, "below_conduction_edge_in_hse06_ev": 1.25, "above_valence_edge_in_r2scan_ev": 2.67}, {"charges": "−1/−2", "above_valence_edge_in_hse06_ev": 3.78, "below_conduction_edge_in_hse06_ev": 1.23, "above_valence_edge_in_r2scan_ev": 3.1}], "vertical_levels": [{"from_charge": "+2", "to_charge": "+1", "above_valence_edge_in_hse06_ev": 3.82, "below_conduction_edge_in_hse06_ev": 1.19}, {"from_charge": "+1", "to_charge": "+2", "above_valence_edge_in_hse06_ev": 1.59, "below_conduction_edge_in_hse06_ev": 3.42}, {"from_charge": "+1", "to_charge": "0", "above_valence_edge_in_hse06_ev": 4.29, "below_conduction_edge_in_hse06_ev": 0.72}, {"from_charge": "0", "to_charge": "+1", "above_valence_edge_in_hse06_ev": 1.95, "below_conduction_edge_in_hse06_ev": 3.06}, {"from_charge": "−1", "to_charge": "0", "above_valence_edge_in_hse06_ev": 2.13, "below_conduction_edge_in_hse06_ev": 2.88}, {"from_charge": "−1", "to_charge": "−2", "above_valence_edge_in_hse06_ev": 4.85, "below_conduction_edge_in_hse06_ev": 0.16}, {"from_charge": "−2", "to_charge": "−1", "above_valence_edge_in_hse06_ev": 2.76, "below_conduction_edge_in_hse06_ev": 2.25}], "u_by_charge_in_hse06_ev": {"+1": 0.43, "0": 0.62, "−1": 0.02}, "states_in_hse06": [{"charge": "+2", "unpaired_electrons": 2, "carriers": "on or beside the defect", "lowest_of_the_charges_tried_at_fermi_levels": "below 2.71 eV", "formation_energy_in_r2scan_ev": 4.56, "correction_included_in_hse06_ev": 0.36, "bonds_of_the_added_C": "O at 1.32, Y at 2.54, Y at 2.60, Y at 2.99 Å", "new_bonds_between_anions": ["O19–C105 at 1.32 Å"], "atoms_with_most_spin": [{"atom": "C105", "spin": 1.26}, {"atom": "O19", "spin": 0.3, "from_the_added_atom_angstrom": 1.3, "bonds": "C at 1.32, Y at 2.34, Y at 2.34, Y at 2.37, Y at 2.99 Å"}], "other_minima": [{"uncorrected_energy_over_this_in_hse06_ev": 0.29, "unpaired_electrons": 0}, {"uncorrected_energy_over_this_in_hse06_ev": 0.42, "unpaired_electrons": 2}], "unpaired_electrons_tried_in_either_method": [0, 2], "starts": {"HSE06": 3, "r²SCAN": 22}, "largest_force_ev_per_angstrom": 0.021, "relaxed_positions_of_atoms_that_moved_over_0.15_angstrom": {"O5": [7.55, 8.97, 0.24], "O7": [10.06, 11.27, 8.85], "O9": [3.56, 4.29, 8.87], "O10": [4.99, 6.9, 8.93], "O11": [9.57, 2.96, 2.55], "O12": [7.89, 9.03, 4.42], "O14": [9.81, 2.54, 8.58], "O15": [0.44, 4.69, 3.42], "O16": [7.28, 0.52, 9.13], "O18": [1.06, 11.61, 11.33], "O19": [5.37, 8.98, 2.52], "O20": [0.29, 3.22, 6.17], "O21": [4.59, 3.58, 11.41], "O22": [0.78, 5.89, 7.61], "O23": [4.22, 1.37, 9.12], "O24": [3.4, 6.1, 2.07], "O26": [1.87, 3.04, 0.77], "O28": [10.41, 6.43, 4.64], "O29": [7.85, 6.95, 6.59], "O30": [3.41, 7.34, 6.47], "O31": [1.78, 6.69, 10.38], "O32": [3.07, 2.08, 6.06], "O33": [4.36, 9.98, 8.89], "O34": [1.02, 2.38, 9.11], "O35": [1.92, -0.48, 8.24], "O36": [5.92, 4.53, 2.36], "O37": [12.12, 1.9, 3.17], "O39": [3.22, 11.25, 2.96], "O40": [10.23, 2.5, 11.38], "O43": [7.67, 2.82, 0.33], "O44": [10.4, 8.48, 10.64], "O46": [10.39, 8.39, 7.27], "O47": [6.95, 11.77, 0.52], "O49": [1.22, 9.68, 5.75], "O50": [4.37, 10.96, 5.99], "O52": [10.26, 5.5, 1.24], "O53": [5.96, 11.53, 3.52], "O54": [3.28, 2.21, 3.1], "O55": [11.26, 0.18, 6.34], "O56": [10.02, 8.55, 1.97], "O57": [1.41, 8.45, 8.24], "O58": [6.52, 3.43, 9.2], "O59": [-1.33, 5.34, 9.55], "O60": [0.4, 11.01, 2.77], "O61": [3.98, 0.81, 0.27], "Y63": [11.43, 3.96, 8.1], "Y64": [1.44, 1.38, 7.2], "Y65": [5.71, 6.84, 6.86], "Y67": [2.91, 7.59, 0.54], "Y68": [3.8, 3.95, 1.89], "Y70": [9.23, 0.91, 7.37], "Y72": [3.03, 11.22, 10.16], "Y73": [8.9, 1.27, 1.21], "Y74": [2.88, 2.8, 10.35], "Y75": [4.97, 11.08, 1.5], "Y76": [8.26, 8.96, 6.96], "Y77": [11.46, 3.61, 1.43], "Y79": [5.56, 8.61, 10.25], "Y80": [6.0, 1.73, 10.67], "Y81": [1.84, 9.61, 3.58], "Y82": [8.25, 10.67, 10.34], "Y83": [10.16, 3.82, 4.52], "Y84": [9.02, 7.21, 0.26], "Y86": [3.4, 6.61, 4.32], "Y87": [11.15, 0.99, 10.19], "Y88": [11.42, 9.83, 0.71], "Y89": [5.55, 5.15, 10.25], "Y90": [-0.16, 6.83, 2.82], "Y92": [8.27, 9.67, 2.35], "Y93": [2.79, 6.35, 8.46], "Y95": [0.0, 10.22, 7.73], "Y96": [4.89, 2.98, 7.58], "Y97": [8.68, 3.81, 10.05], "Y98": [0.36, 7.47, 6.13], "Y99": [5.73, 6.71, 2.09], "Y101": [1.97, 0.91, 1.84], "Y103": [3.05, 9.5, 7.12], "Y104": [-0.18, 7.21, 9.39], "C105": [4.19, 8.65, 3.03]}}, {"charge": "+1", "unpaired_electrons": 1, "carriers": "on or beside the defect", "lowest_of_the_charges_tried_at_fermi_levels": "above 2.71 eV and below 3.14 eV", "formation_energy_in_r2scan_ev": 6.47, "correction_included_in_hse06_ev": 0.08, "bonds_of_the_added_C": "O at 1.43, Y at 2.44, Y at 2.47, Y at 2.64, Y at 2.96 Å", "new_bonds_between_anions": ["O19–C105 at 1.43 Å"], "atoms_with_most_spin": [{"atom": "C105", "spin": 0.67}, {"atom": "O19", "spin": 0.12, "from_the_added_atom_angstrom": 1.4, "bonds": "C at 1.43, Y at 2.25, Y at 2.30, Y at 2.35, Y at 2.65 Å"}], "other_minima": [{"uncorrected_energy_over_this_in_hse06_ev": 0.14, "unpaired_electrons": 1}], "unpaired_electrons_tried_in_either_method": [1, 3], "starts": {"HSE06": 2, "r²SCAN": 21}, "largest_force_ev_per_angstrom": 0.011, "relaxed_positions_of_atoms_that_moved_over_0.15_angstrom": {"O5": [7.57, 8.94, 0.17], "O7": [10.08, 11.28, 8.83], "O9": [3.57, 4.28, 8.87], "O10": [5.0, 6.89, 8.91], "O11": [9.56, 2.95, 2.53], "O12": [7.91, 9.03, 4.46], "O14": [9.81, 2.55, 8.56], "O15": [0.42, 4.69, 3.42], "O16": [7.29, 0.51, 9.14], "O18": [1.08, 11.6, 11.33], "O19": [5.6, 9.01, 2.53], "O20": [0.3, 3.24, 6.17], "O21": [4.6, 3.56, 11.39], "O22": [0.78, 5.9, 7.62], "O23": [4.23, 1.36, 9.11], "O24": [3.31, 6.0, 2.01], "O25": [1.43, 7.45, 4.19], "O26": [1.86, 3.0, 0.74], "O28": [10.42, 6.45, 4.64], "O29": [7.85, 6.95, 6.59], "O30": [3.4, 7.31, 6.46], "O31": [1.79, 6.72, 10.37], "O32": [3.08, 2.11, 6.06], "O33": [4.37, 9.97, 8.88], "O34": [1.03, 2.38, 9.09], "O35": [1.93, -0.47, 8.23], "O36": [5.93, 4.52, 2.36], "O37": [12.11, 1.9, 3.17], "O39": [3.24, 11.28, 2.95], "O40": [10.23, 2.49, 11.37], "O43": [7.67, 2.81, 0.33], "O44": [10.41, 8.49, 10.63], "O46": [10.4, 8.41, 7.22], "O47": [6.96, 11.74, 0.53], "O49": [1.26, 9.68, 5.73], "O50": [4.36, 11.01, 6.0], "O52": [10.27, 5.5, 1.23], "O54": [3.26, 2.22, 3.11], "O55": [11.28, 0.18, 6.31], "O56": [10.0, 8.55, 1.96], "O57": [1.42, 8.46, 8.22], "O58": [6.54, 3.41, 9.2], "O59": [-1.32, 5.35, 9.56], "O60": [0.44, 11.0, 2.77], "O61": [4.0, 0.79, 0.26], "Y63": [11.43, 3.97, 8.1], "Y64": [1.46, 1.38, 7.19], "Y65": [5.71, 6.84, 6.83], "Y67": [2.93, 7.59, 0.59], "Y68": [3.82, 3.93, 1.88], "Y70": [9.26, 0.91, 7.35], "Y72": [3.04, 11.2, 10.15], "Y73": [8.89, 1.25, 1.2], "Y74": [2.89, 2.78, 10.33], "Y75": [4.97, 11.03, 1.52], "Y77": [11.46, 3.6, 1.42], "Y80": [6.0, 1.71, 10.67], "Y81": [1.93, 9.59, 3.56], "Y82": [8.27, 10.65, 10.32], "Y83": [10.17, 3.8, 4.5], "Y84": [9.03, 7.2, 0.25], "Y86": [3.44, 6.66, 4.24], "Y87": [11.16, 0.98, 10.19], "Y88": [11.41, 9.82, 0.73], "Y89": [5.55, 5.14, 10.23], "Y90": [-0.16, 6.84, 2.81], "Y92": [8.18, 9.6, 2.35], "Y93": [2.8, 6.35, 8.46], "Y95": [0.02, 10.22, 7.71], "Y96": [4.91, 2.97, 7.57], "Y97": [8.69, 3.79, 10.05], "Y98": [0.39, 7.47, 6.12], "Y99": [5.71, 6.76, 2.08], "Y101": [1.98, 0.9, 1.83], "Y103": [3.08, 9.49, 7.09], "Y104": [-0.15, 7.22, 9.39], "C105": [4.32, 8.6, 3.0]}}, {"charge": "0", "unpaired_electrons": 0, "carriers": "on or beside the defect", "lowest_of_the_charges_tried_at_fermi_levels": "above 3.14 eV and below 3.76 eV", "formation_energy_in_r2scan_ev": 8.87, "bonds_of_the_added_C": "O at 1.58, Y at 2.42, Y at 2.46, Y at 2.52, Y at 2.56, Y at 2.85 Å", "new_bonds_between_anions": ["O19–C105 at 1.58 Å"], "other_minima": [{"uncorrected_energy_over_this_in_hse06_ev": 0.68, "unpaired_electrons": 2}], "unpaired_electrons_tried_in_either_method": [0, 2], "starts": {"HSE06": 3, "r²SCAN": 30}, "largest_force_ev_per_angstrom": 0.008, "relaxed_positions_of_atoms_that_moved_over_0.15_angstrom": {"O1": [9.93, 11.45, 0.16], "O5": [7.59, 8.91, 0.11], "O7": [10.09, 11.3, 8.82], "O9": [3.57, 4.3, 8.89], "O10": [5.02, 6.89, 8.93], "O11": [9.55, 2.96, 2.51], "O12": [7.92, 9.04, 4.47], "O14": [9.78, 2.57, 8.54], "O15": [0.41, 4.7, 3.42], "O16": [7.21, 0.51, 9.18], "O18": [1.06, 11.63, 11.33], "O19": [5.76, 9.01, 2.47], "O20": [0.28, 3.25, 6.19], "O21": [4.58, 3.56, 11.42], "O22": [0.79, 5.91, 7.62], "O23": [4.18, 1.39, 9.14], "O24": [3.3, 6.02, 2.04], "O25": [1.45, 7.47, 4.19], "O26": [1.84, 3.03, 0.75], "O28": [10.43, 6.5, 4.64], "O29": [7.88, 6.95, 6.6], "O30": [3.42, 7.33, 6.47], "O32": [3.08, 2.14, 6.08], "O33": [4.37, 9.99, 8.86], "O34": [1.01, 2.41, 9.1], "O35": [1.92, -0.45, 8.23], "O36": [5.92, 4.53, 2.39], "O37": [12.08, 1.92, 3.2], "O39": [3.15, 11.4, 3.01], "O40": [10.21, 2.51, 11.36], "O42": [1.21, 8.45, 1.68], "O43": [7.64, 2.79, 0.35], "O44": [10.42, 8.49, 10.63], "O46": [10.41, 8.42, 7.22], "O47": [6.98, 11.69, 0.57], "O49": [1.26, 9.69, 5.73], "O50": [4.36, 11.0, 6.0], "O52": [10.28, 5.52, 1.23], "O53": [5.89, 11.57, 3.56], "O54": [3.23, 2.28, 3.13], "O55": [11.28, 0.2, 6.31], "O56": [9.97, 8.56, 1.94], "O57": [1.42, 8.48, 8.22], "O58": [6.52, 3.4, 9.23], "O59": [-1.33, 5.36, 9.57], "O60": [0.43, 11.01, 2.75], "O61": [3.98, 0.76, 0.3], "Y63": [11.41, 3.99, 8.1], "Y64": [1.46, 1.41, 7.2], "Y65": [5.74, 6.84, 6.85], "Y67": [2.95, 7.64, 0.62], "Y68": [3.83, 3.97, 1.91], "Y70": [9.29, 0.93, 7.32], "Y72": [3.04, 11.22, 10.15], "Y73": [8.88, 1.24, 1.21], "Y74": [2.87, 2.8, 10.35], "Y75": [4.82, 10.88, 1.62], "Y77": [11.44, 3.63, 1.42], "Y79": [5.57, 8.61, 10.23], "Y80": [5.96, 1.66, 10.75], "Y81": [1.98, 9.6, 3.52], "Y82": [8.24, 10.66, 10.33], "Y83": [10.17, 3.78, 4.49], "Y84": [9.04, 7.2, 0.24], "Y86": [3.47, 6.71, 4.25], "Y87": [11.15, 0.99, 10.19], "Y89": [5.55, 5.14, 10.27], "Y90": [-0.16, 6.86, 2.82], "Y92": [8.1, 9.61, 2.32], "Y93": [2.82, 6.37, 8.47], "Y95": [0.03, 10.23, 7.71], "Y96": [4.93, 2.97, 7.61], "Y97": [8.66, 3.78, 10.06], "Y98": [0.41, 7.49, 6.11], "Y99": [5.69, 6.81, 2.13], "Y101": [1.95, 0.96, 1.84], "Y103": [3.08, 9.51, 7.08], "Y104": [-0.14, 7.23, 9.4], "C105": [4.29, 8.67, 2.91]}}, {"charge": "−1", "unpaired_electrons": 1, "carriers": "on or beside the defect", "lowest_of_the_charges_tried_at_fermi_levels": "above 3.76 eV and below 3.78 eV", "formation_energy_in_r2scan_ev": 11.55, "correction_included_in_hse06_ev": 0.07, "bonds_of_the_added_C": "Y at 2.25, Y at 2.34, Y at 2.46, Y at 2.54, Y at 2.92 Å", "atoms_with_most_spin": [{"atom": "C105", "spin": 0.75}], "unpaired_electrons_tried_in_either_method": [1], "starts": {"HSE06": 1, "r²SCAN": 23}, "largest_force_ev_per_angstrom": 0.021, "relaxed_positions_of_atoms_that_moved_over_0.15_angstrom": {"O3": [4.54, 6.11, 0.58], "O5": [7.6, 8.85, -0.02], "O9": [3.61, 4.11, 8.91], "O10": [5.1, 6.76, 9.16], "O11": [9.52, 2.92, 2.5], "O12": [7.95, 9.09, 4.53], "O13": [7.53, 5.56, 11.13], "O14": [9.49, 3.08, 8.18], "O15": [0.18, 4.55, 3.47], "O20": [0.29, 3.49, 6.15], "O21": [4.48, 3.2, 11.36], "O23": [4.64, 1.29, 8.78], "O24": [1.81, 5.3, 1.47], "O26": [1.5, 2.33, 0.31], "O27": [5.05, 4.9, 6.46], "O28": [10.37, 6.44, 4.65], "O30": [3.49, 7.3, 6.82], "O33": [4.43, 9.99, 8.9], "O34": [0.89, 2.87, 9.03], "O35": [1.64, 0.34, 8.88], "O36": [5.88, 4.54, 2.34], "O37": [12.15, 1.86, 3.1], "O40": [10.17, 2.56, 11.21], "O42": [1.11, 8.34, 1.77], "O43": [7.58, 2.83, 0.26], "O45": [3.6, 4.69, 3.91], "O50": [4.32, 11.02, 5.98], "O51": [4.0, 9.21, 11.54], "O52": [10.2, 5.44, 1.2], "O54": [3.27, 2.26, 2.91], "O55": [11.46, 0.31, 6.23], "O56": [9.94, 8.44, 1.99], "O58": [6.55, 3.54, 9.12], "O59": [-1.37, 5.67, 9.66], "O60": [0.38, 10.94, 2.9], "O61": [4.06, 0.41, -0.05], "Y63": [11.26, 4.29, 8.05], "Y64": [1.33, 1.77, 7.16], "Y67": [2.69, 7.26, 0.74], "Y68": [3.76, 4.11, 1.7], "Y69": [5.62, 9.54, 4.53], "Y72": [2.75, 10.62, 10.24], "Y73": [8.89, 1.31, 1.13], "Y74": [2.91, 2.32, 10.13], "Y75": [4.95, 10.8, 1.5], "Y77": [11.57, 3.66, 1.28], "Y81": [1.9, 9.45, 3.62], "Y84": [9.06, 7.17, 0.25], "Y86": [3.48, 6.63, 4.73], "Y89": [5.51, 4.94, 10.47], "Y90": [-0.07, 6.64, 2.78], "Y92": [8.19, 9.68, 2.35], "Y93": [2.88, 6.13, 8.59], "Y96": [5.05, 3.05, 7.54], "Y97": [8.67, 3.9, 10.05], "Y101": [1.93, 0.77, 1.86], "Y103": [3.25, 9.41, 7.09], "Y104": [-0.13, 7.5, 9.42], "C105": [3.87, 8.25, 3.22]}}, {"charge": "−2", "unpaired_electrons": 0, "lowest_of_the_charges_tried_at_fermi_levels": "above 3.78 eV", "formation_energy_in_r2scan_ev": 14.65, "correction_included_in_hse06_ev": 0.3, "bonds_of_the_added_C": "Y at 2.25, Y at 2.31, Y at 2.39, Y at 2.43, Y at 2.85, Y at 3.05 Å", "unpaired_electrons_tried_in_either_method": [0], "starts": {"HSE06": 1, "r²SCAN": 12}, "largest_force_ev_per_angstrom": 0.008, "relaxed_positions_of_atoms_that_moved_over_0.15_angstrom": {"O3": [4.57, 6.1, 0.6], "O5": [7.65, 8.82, -0.09], "O9": [3.64, 4.11, 8.94], "O10": [5.12, 6.75, 9.17], "O11": [9.54, 2.95, 2.49], "O14": [9.5, 3.07, 8.17], "O15": [0.19, 4.56, 3.47], "O19": [6.32, 9.18, 2.3], "O20": [0.29, 3.48, 6.15], "O21": [4.49, 3.18, 11.39], "O23": [4.61, 1.29, 8.84], "O24": [1.82, 5.28, 1.46], "O26": [1.51, 2.31, 0.31], "O27": [5.11, 4.87, 6.51], "O28": [10.35, 6.39, 4.67], "O30": [3.52, 7.29, 6.82], "O33": [4.45, 9.98, 8.9], "O34": [0.92, 2.88, 9.02], "O35": [1.64, 0.34, 8.9], "O36": [5.89, 4.5, 2.35], "O37": [12.14, 1.87, 3.14], "O39": [3.14, 11.24, 3.05], "O40": [10.19, 2.56, 11.19], "O42": [1.14, 8.32, 1.77], "O43": [7.59, 2.81, 0.28], "O45": [3.6, 4.72, 3.92], "O47": [7.22, 11.66, 0.38], "O50": [4.32, 11.06, 6.04], "O51": [3.98, 9.12, 11.52], "O52": [10.22, 5.44, 1.18], "O53": [5.84, 11.58, 3.56], "O55": [11.46, 0.31, 6.25], "O56": [9.99, 8.39, 1.98], "O58": [6.57, 3.54, 9.14], "O59": [-1.36, 5.67, 9.65], "O60": [0.33, 10.93, 2.91], "O61": [4.13, 0.32, 0.03], "Y63": [11.26, 4.29, 8.05], "Y64": [1.33, 1.77, 7.17], "Y67": [2.7, 7.24, 0.73], "Y68": [3.78, 4.11, 1.72], "Y69": [5.66, 9.49, 4.51], "Y72": [2.8, 10.64, 10.24], "Y73": [8.94, 1.31, 1.11], "Y74": [2.93, 2.34, 10.13], "Y75": [4.76, 10.57, 1.66], "Y77": [11.58, 3.68, 1.27], "Y80": [6.02, 1.48, 10.7], "Y81": [1.91, 9.42, 3.65], "Y82": [8.45, 10.63, 10.29], "Y84": [9.07, 7.16, 0.24], "Y89": [5.52, 4.93, 10.49], "Y90": [-0.08, 6.65, 2.78], "Y92": [8.3, 9.71, 2.35], "Y93": [2.91, 6.12, 8.58], "Y96": [5.1, 3.03, 7.58], "Y97": [8.67, 3.89, 10.05], "Y101": [1.9, 0.78, 1.89], "Y103": [3.27, 9.41, 7.08], "Y104": [-0.1, 7.49, 9.42], "C105": [3.93, 8.37, 3.29]}}]}